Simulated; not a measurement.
{"fragment": "Ru(cyclo[CH2CHCHCHCHCH])", "formula": "RuC6H7", "covered_by": "CO*, 4 in the cell, or 3.9 a nm²", "face": "Ru(0001)", "about": "Part of a network of reactions for the thermal atomic layer deposition of Ru on itself. The slab was cut from the crystal at rev-vdW-DF2's lattice (a = 2.711, c = 4.276 Å), and is 6.4 Å thick, with its lowest 50% of atoms held. In rev-vdW-DF2's tests of this slab with Cl, CO and an adatom, a finer k-mesh than the energies' moved an energy of adsorption by up to 0.01 eV (0.5%), a wider cell (where the site was the same) by 0.01 eV (0.6%), and more held layers by 0.07 eV (3.3%), where the percentages are of those energies' mean size.", "method": "Plane-wave PAW DFT in our DFT code. rev-vdW-DF2 made the structures and vibrations, from starts that learned potentials proposed, and r²SCAN+rVV10, optB88-vdW and RPBE are single points on those structures. optB88-vdW is close kin to rev-vdW-DF2, so their agreement shows little. RPBE has no dispersion, so it binds large fragments too weakly, to the slab and to each other. A star marks what is adsorbed. Energies are electronic, with no zero-point energy unless they say so. PET-MAD ran with D3 dispersion. The slab is Ru64, with its lowest 32 atoms held, in a cell of 1.02 nm² by 25 Å, with a dipole correction. Its k-mesh is 2×2 shifted for structures and 3×3 shifted for energies, which are extrapolated from a Gaussian smearing of 0.2 eV. Each energy had a search for lower electronic states. rev-vdW-DF2's also tested for a magnet, and the other methods have spin only where it found one. In a bond or a structure the slab's atoms are marked (s) and the layer's (l), and z is from the slab's highest atom under the layer alone. Atoms count as bonded within 1.22 times the sum of their covalent radii plus 0.1 Å, and hollows of different stacking aren't told apart. Wavenumbers are with the slab held still, so by the reduced mass the stretch of a bond to one of its atoms is too low, by up to about half where that atom is much the lighter. The layer is held still too, so the stretch of a heavy atom's bond to one of its light atoms can be several times too low. The layer's copies are spectators, and whatever the equation names is added to them. Every structure has that same count, which stay whole on the slab but are arranged anew, and its energy is taken against the layer alone, as its own search arranged it, which needn't be the lowest way. What is added can squeeze the spectators into the rest of a small cell, which can cost more than on a wide face at this coverage. Only a metal atom that is added, bare or in a complex, may bond to spectators, and not if one of its ligands is their like. Any other bond to one counts as another species, and so as another step. Whether such a layer would form, or last at a process's temperature, isn't tested here.", "the_layer_alone_in_rev-vdW-DF2": {"copies_by_their_bonds": {"C to 1 Ru": 4}}, "known_errors": ["Against 9 binding energies of H, O and small molecules on Ru, Rh and Ir, derived from measurements, the mean absolute error was 0.33 eV (29% of the mean size) in rev-vdW-DF2, 0.49 (43%) in r²SCAN+rVV10, 0.33 (29%) in optB88-vdW and 0.29 (25%) in RPBE. In rev-vdW-DF2, all of them were too strong. RPBE's error is mostly that of NH₃ and two alkanes, which it binds too weakly or not at all. In rev-vdW-DF2, 7 differences between them of over 0.2 eV (0.61 on average) were 25% off, and 100% had the right sign. So rev-vdW-DF2 missed our pass mark (0.2 eV and 25%, with differences under 50% off and 85% right in sign). Trends between faces are barely tested. No measured case had a halogen, a precursor or a large ligand, or was on Mo or a compound.", "In all 26 whole reactions that were checked against tabulated enthalpies (of metal halides, carbonyls and RuO₄), all four methods put the way from the gaseous precursor to the film too far uphill, by a mean 1.6 to 1.9 eV a molecule (47% to 57% of the mean size). Their spread doesn't show this error, and how it's shared among the steps is unknown.", "That check is of clean faces. Among spectators only two values were checked, water's binding among O on Ru and CO's barrier to burning among O on Rh (with 0.44 of a layer, against the measured 0.5), and the mean absolute error was 0.18 eV (20% of the mean size) in rev-vdW-DF2, 0.33 (37%) in r²SCAN+rVV10, 0.18 (21%) in optB88-vdW and 0.27 (30%) in RPBE. These are too few for a pass.", "A lower arrangement may exist. A fragment that is no step's reactant has seldom had such a start.", "Of 161 random states and tops on covered faces, a search twice as long from another seed found one lower by over 0.1 eV for 29 (18%), by 1.12 eV at most, and only a higher one for 25. It found one for 1 of the 2 that had none.", "In 14 random cases with no spin in the narrower cells, VASP's r²SCAN+rVV10 gave the saddles' heights over their two ends within 0.008 eV of this program's on average (1.0% of their mean size), and 0.04 eV at worst."], "search": "The learned potential PET-MAD relaxed 72 starts, and then 32 changes to the lowest. One more had DFT's state on the clean face, held while the spectators settled. Another learned potential relaxed the lowest again. DFT relaxed 5 of the proposed structures.", "reaction": "Ru(solid) + 6 CH4(g) → Ru(cyclo[CH2CHCHCHCHCH])* + 8.5 H2(g)", "its_energy_eV": {"covered": {"rev-vdW-DF2": 5.75, "r²SCAN+rVV10": 6.44, "optB88-vdW": 5.71, "RPBE": 7.87, "range": "2.16 eV, 34% of their mean size (0.73 eV without RPBE)", "signs": "agree"}, "clean": {"rev-vdW-DF2": 5.75, "r²SCAN+rVV10": 6.3, "optB88-vdW": 5.76, "RPBE": 7.96}}, "rise_from_the_clean_face_eV": {"rev-vdW-DF2": 0.0, "r²SCAN+rVV10": 0.15, "optB88-vdW": -0.05, "RPBE": -0.08, "range": "0.23 eV, of values near zero (0.20 eV without RPBE)", "signs": "differ"}, "in_rev-vdW-DF2": {"bonded": "Ru to 3 Ru", "bonded_on_the_clean_face": "Ru to 3 Ru; C to 1 Ru (×2); C to 3 Ru", "bonds_to_the_slab_Å": {"Ru1–Ru(s)": [2.46, 2.48, 2.51]}, "own_bonds_Å": {"Ru1–C2": 2.26, "Ru1–C4": 2.26, "C2–C4": 1.43, "Ru1–C6": 2.27, "C4–C6": 1.41, "C6–C8": 1.51, "Ru1–C11": 2.26, "C8–C11": 1.51, "Ru1–C13": 2.27, "C2–C13": 1.43, "C11–C13": 1.41}, "bader_charge_e": 0.34, "bader_charges_e": {"Ru1": 0.26, "C2": -0.09, "C4": -0.08, "C6": -0.1, "C8": 0.07, "C11": -0.1, "C13": -0.07}, "work_function_eV": {"the_layer_alone": 5.94, "with_it": 4.96}, "wavenumbers_cm-1": "52 61 70 72 91 144 231 283 292 316 411 525 550 557 755 821 834 867 902 920 944 961 986 1008 1077 1125 1138 1151 1274 1310 1385 1408 1417 1435 1486 2831 2985 3076 3088 3091 3101 3112", "to_the_nearest_spectators_Å": ["H5–O(l) 2.43", "H14–O(l) 2.47", "H9–O(l) 3.13"], "structure_Å": "Ru1 0.00 0.00 1.73; C2 -1.00 -0.67 3.63; H3 -1.90 -1.30 3.67; C4 0.29 -1.28 3.57; H5 0.36 -2.37 3.46; C6 1.43 -0.47 3.43; H7 2.40 -0.95 3.26; C8 1.39 0.98 3.86; H9 2.22 1.54 3.40; H10 1.51 1.08 4.97; C11 0.06 1.52 3.40; H12 -0.05 2.59 3.22; C13 -1.11 0.74 3.56; H14 -2.09 1.21 3.47; Ru(s) -1.48 -0.79 -0.10; Ru(s) 1.46 -0.78 -0.10; Ru(s) 0.00 1.74 -0.08; O(l) -0.19 -4.54 2.53; O(l) -2.59 3.49 2.67; O(l) 5.31 1.27 3.03"}, "notes": ["Ru(cyclo[CH2CHCHCHCHCH])* is bound differently on the clean face (Ru to 3 Ru; C to 1 Ru (×2); C to 3 Ru), so the two faces' values are of unlike states."], "run_times": ["a search for a fragment's layers with the learned potential PET-MAD (104 atoms): 2,716 s on 16 vCPUs (AMD EPYC).", "anneals by molecular dynamics, and relaxations with a learned potential, and not DFT (72 atoms): 202 s on one shared H100.", "relaxations with a learned potential, and not DFT, 2 runs (72 to 86 atoms): 1 to 3 s each on one shared H100.", "rev-vdW-DF2 relaxation of a slab in our DFT code, 9 runs (72 to 86 atoms): 74 to 377 s each on 16 vCPUs (AMD EPYC).", "rev-vdW-DF2 single point on a slab in our DFT code, with a search for lower electronic states, 4 runs (72 to 86 atoms): 30 to 1,049 s each on 16 vCPUs (AMD EPYC, Intel Xeon).", "a search for a fragment's poses with the learned potential PET-MAD (78 atoms): 232 s on 16 vCPUs (AMD EPYC).", "a search for a fragment's poses among spectators with the learned potential PET-MAD (86 atoms): 436 s on 16 vCPUs (AMD EPYC).", "a search for spectators' places around a held fragment with the learned potential PET-MAD (86 atoms): 105 s on 16 vCPUs (AMD EPYC).", "r²SCAN+rVV10 single point on a slab in our DFT code, with a search for lower electronic states, 2 runs (72 to 86 atoms): 256 to 470 s each on 16 vCPUs (Intel Xeon).", "optB88-vdW single point on a slab in our DFT code, with a search for lower electronic states, 2 runs (72 to 86 atoms): 66 to 69 s each on 16 vCPUs (AMD EPYC).", "RPBE single point on a slab in our DFT code, with a search for lower electronic states, 2 runs (72 to 86 atoms): 43 to 53 s each on 16 vCPUs (AMD EPYC, Intel Xeon).", "rev-vdW-DF2 force constants of an adsorbate by finite differences in our DFT code, 3 runs (86 atoms): 473 to 1,287 s each on 16 vCPUs (AMD EPYC, Intel Xeon)."]}